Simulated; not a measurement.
{"formula": "Sb3O2S2", "space_group": "C2/m", "property": "one free layer's structure and bands, and the energy to peel it off the crystal", "method": {"name": "r²SCAN+rVV10", "program": "dft", "known_error": "In our tests its exfoliation energies lay within the wide scatter of measurements for three crystals and 35% under the one measurement for a fourth, and of gapless layers only graphene has been compared, whose work function it put 0.3 eV too low."}, "notes": ["The layer's values leave out spin–orbit coupling.", "The shortest contact between the crystal's layers is O–S.", "The layer was relaxed with about 14 Å of vacuum between its images, keeping its symmetry, and wasn't tested for distortions or unstable vibrations. Its cell is converged to about 0.3% by its stress, with any steps made between relaxations in fixed cells.", "The space group and the ground state are the bulk crystal's, as are the sizes of the errors in the later notes, though their warnings about the method hold for the layer too."], "structure": {"free_layer": {"layer_group_in_its_standard_setting": "c2/m11", "cell": {"a": 4.083, "b": 6.445, "gamma": 108.47}, "columns": ["element", "x", "y", "height_Å"], "atoms": [["Sb", 0.7591, 0.5183, -1.338], ["Sb", 0.0, 0.0, 0.0], ["Sb", 0.2409, 0.4817, 1.338], ["O", 0.2568, 0.5135, -0.683], ["O", 0.7432, 0.4865, 0.683], ["S", 0.5574, 0.1149, -1.719], ["S", 0.4426, 0.8851, 1.719]], "relaxed_in": "r²SCAN+rVV10"}, "bulk_crystal": {"cell": {"a": 12.304, "b": 4.063, "c": 6.143, "beta": 111.66}, "sites": [["Sb", "2a", 0, 0, 0], ["Sb", "4i", 0.1907, 0, 0.7648], ["O", "4i", 0.2802, 0, 0.1192], ["S", "4i", 0.386, 0, 0.7031]], "relaxed_in": "r²SCAN+rVV10", "starting_structure": "a calculated one from the Alexandria database"}}, "values": {"exfoliation_energy_meV_per_Å2": 35.0, "exfoliation_energy_meV_per_atom": 125, "layer_band_gap_eV": 0.0, "layer_states_at_fermi_level_per_eV_per_atom": 0.28, "layer_work_function_eV": 5.23, "layer_magnetic_order": "none", "layer_thickness_between_outermost_nuclei_Å": 3.44, "layer_strain_when_freed_percent": {"least": -0.6, "greatest": 0.5}, "layer_spacing_in_the_crystal_Å": 5.71, "shortest_contact_between_layers_Å": 3.33}, "ground_state": {"method": "r²SCAN+rVV10", "program": "dft", "energy_above_hull_meV_per_atom": 83, "magnetic_order": "none"}, "run_times": {"this_property": ["r²SCAN+rVV10 single point, 11 runs (7 atoms): from 6 s (196 k-points, cell with vacuum) to 37 s (2,352 k-points) on 16 vCPUs (AMD EPYC), summing to 4.1 min.", "r²SCAN+rVV10 relaxation in a fixed cell, 4 runs (7 atoms, 196 k-points, cell with vacuum): from 10 s (6 steps) to 15 s (5 steps) on 16 vCPUs, summing to 53 s.", "r²SCAN+rVV10 single point with band energies (7 atoms, 196 k-points, bands at 177 k-points, cell with vacuum): 12 s on 16 vCPUs (AMD EPYC).", "Together these used 83 vCPU-minutes."]}}